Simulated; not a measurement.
{"formula": "Mg4MnTe4S", "space_group": "I-4", "property": "lattice thermal conductivity", "of": {"temperature_K": 600}, "method": {"name": "the phonons' Boltzmann equation with three-phonon, four-phonon and isotope scattering but none by spins, and wave-like tunnelling between branches, on forces from r²SCAN+rVV10", "program": "The DFT code, phono3py 4.13 and FourPhonon 1.3, with our own scripts for the force constants", "known_error": "In our tests near 300 K, some in PBEsol, crystals that were too anharmonic for this method or had imaginary modes came out at 0.3 to 4 times the measured value."}, "notes": ["Te and S are ordered here on sites with like surroundings, over which a real sample may mix them at random. The conductivity is the ordered model's. Scattering by disorder is left out, so the disordered alloy's may be several times lower, above all where it mixes unlike masses.", "The forces are those of the antiferromagnetic state that was calculated, at 0 K. Heat that the spins carry is left out, and so is their scattering of phonons. That scattering would lower the lattice's part, above all where the spins are disordered. In our test at 300 K, MnF₂, MnO and MnTe, and NiO and Fe₂O₃ with a U, came out at 0.7 to 1.4 times their measured conductivities, but Cr₂O₃ at 3.4 times.", "Wavevectors q are in the reciprocal axes of the conventional cell.", "The values leave out spin–orbit coupling.", "The remaining notes are on the crystal's structure and ground state.", "Without a U, the gap in r²SCAN+rVV10 of a compound with moments on an open d shell can be several times too narrow.", "With spin–orbit coupling a gap in r²SCAN+rVV10 is usually too narrow, so it needn't be nearer the real one than the gap without.", "r²SCAN+rVV10 can choose the wrong magnetic order, or give one to a crystal that really has none."], "caution": "Some of these results are doubtful; see the notes after them.", "structure": {"cell": {"a": 9.867, "c": 6.258}, "sites": [["Mg", "8g", 0.0913, 0.3147, 0.4736], ["Mn", "2a", 0, 0, 0], ["Te", "8g", 0.0997, 0.7963, 0.7529], ["S", "2c", 0, 0.5, 0.25]], "relaxed_in": "r²SCAN+rVV10", "starting_structure": "a calculated one, made by putting other elements into a structure from the Materials Project or the Crystallography Open Database and relaxing it with the learned potential PET-OMat"}, "values": {"conductivity_W_per_m_K": null}, "ground_state": {"method": "r²SCAN+rVV10", "program": "dft", "energy_above_hull_meV_per_atom": 36, "magnetic_order": "antiferromagnetic"}, "notes_on_the_results": {"notes": ["The conductivity isn't settled, since in displacements as large as thermal motion's at 600 K the cubic forces are 32.0% of the harmonic ones, and we trust force constants of the lattice at rest only up to 30%. Its phonons' widths are on average 3.2% of their frequencies. The fitted force constants give no imaginary phonon.", "The solution itself came to 2.96 W/(m K), as a mean over directions. That and the figures below may be far off, and count as no values. In our tests, crystals that were too anharmonic mostly came out at 0.4 to 0.9 times their measured conductivities, but CuI at 4 times. The force constants were fitted to the forces in 70 randomly displaced supercells, with Born charges found by perturbation theory with PBEsol+U, on the crystal as relaxed in that, with a U of 3.9 eV on Mn.", "By direction, the solution came to 3.04 W/(m K) in the plane of a and b, and 2.80 along c.", "The heat capacity is 1.34 MJ/(m³ K). In displacements as large as classical thermal motion's, the cubic forces are 32% of the harmonic ones. The strongest bonds set that figure, which says little of a loosely held atom. Over all the modes, most of which carry little heat, the phonons' widths are on average 3.2% of their frequencies, and would be 1.4% without four-phonon scattering. Four-phonon collisions make 27% of the scattering of those that carry the heat.", "Half of the heat is carried by phonons below 28 cm⁻¹, and nine tenths below 49, in a spectrum that reaches 344 and whose widest gap runs from 118 to 149. Half is carried by free paths of over 90 nm, in modes that hold 0.52% of the heat capacity. Half is carried by phonons that are faster than 2.1 km/s, and half by those that live longer than 39 ps. These medians follow whichever modes still carry the heat, so more scattering can raise them.", "By frequency, in steps of 10 cm⁻¹ from zero, the shares of the heat are 4, 25, 24, 28, 10, 3 and 2%, with 4% above 70. By branch, counted from the lowest at each wavevector, the first 6 carry 30, 35, 25, 2, 1 and 1%, and the other 24 together 6%.", "These are the 8 modes with the largest shares of the heat on this mesh of 882 wavevectors, each with its number of equivalent wavevectors, its frequency, speed and lifetime, and their joint share: branch 3 at q = (1/7, 0, 1/9), ×8, 31 cm⁻¹, 3.9 km/s, 52 ps, 5.8%; branch 2 at q = (1/7, 0, 1/9), ×8, 17 cm⁻¹, 2.6 km/s, 84 ps, 4.1%; branch 3 at q = (1/7, 0, 0), ×4, 19 cm⁻¹, 3.9 km/s, 74 ps, 4.1%; branch 1 at q = (1/7, 0, 0), ×4, 9 cm⁻¹, 2.3 km/s, 190 ps, 3.6%; branch 2 at q = (1/7, 0, 0), ×4, 11 cm⁻¹, 2.2 km/s, 180 ps, 3.3%; branch 3 at q = (1/7, 1/7, 0), ×4, 27 cm⁻¹, 3.8 km/s, 66 ps, 3.1%; branch 2 at q = (1/7, 1/7, 1/9), ×8, 18 cm⁻¹, 2.6 km/s, 65 ps, 2.7%; branch 3 at q = (1/7, 1/7, 1/9), ×8, 38 cm⁻¹, 3.8 km/s, 29 ps, 2.6%. The modes nearest Γ also stand for the longer waves that the mesh misses, so their shares, and those of the lowest frequencies, depend on the mesh. The four-phonon rates are sampled at random, so the lifetime and share of a mode that is scattered mostly that way can be far off.", "It would be 41% higher without four-phonon scattering, 1% higher with one isotope of each element, and the same by relaxation times, which treat every collision as resisting the flow. Tunnelling between modes gives 4% of it, or 0.11 W/(m K), which is left out of the shares of the heat above. Our own correction for the longest sound waves, which phono3py's mesh samples poorly, gives 15% of the conductivity. In grains of 100 nm, whose walls scatter every phonon, it is 1.59 W/(m K), or 54% as much. That includes 0.12 W/(m K) of tunnelling, which was calculated again with the walls' scattering added to the modes' widths. Of the heat in those grains, tunnelling aside, half is carried below 34 cm⁻¹ and nine tenths below 65, and the lowest three branches carry 81%. With tunnelling, the conductivity within such a grain is 1.63 W/(m K) along a, 1.63 along b and 1.51 along c. Tunnelling isn't calculated again for the mean values without four-phonon scattering and with one isotope of each element, but is held at 0.11 W/(m K).", "By the fitted force constants, the lowest optical mode at Γ is 62 cm⁻¹, with 82% of its kinetic energy on Te and 18% on Mg; and the lowest mode of the waves that double the cell, at q = (1/2, 1/2, 0), is 36 cm⁻¹, moving the atoms mostly perpendicular to c, with 78% of its kinetic energy on Te and 13% on Mn. Under 40 cm⁻¹ the fit can be off by tens of cm⁻¹, and can hide a weak instability. A mode can be low because its atoms are heavy, so these shares needn't show which atom is held most loosely.", "A separate calculation of its harmonic spectrum, by frozen waves, found no imaginary mode at its own wavevectors."]}, "run_times": {"this_property": ["Drawing of randomly displaced supercells: 2 s on 4 vCPUs (AMD EPYC).", "r²SCAN+rVV10 single point, 74 runs (spin-polarised): from 29 s (80 atoms, 3 k-points) to 2.9 min (100 atoms, 9 k-points) on 16 vCPUs (AMD EPYC), summing to 69 min.", "PBEsol+U single point, 2 runs (20 atoms, spin-polarised): 16 s (16 k-points) and 36 s (72 k-points) on 4 vCPUs (Intel Xeon).", "PBEsol+U relaxation (20 atoms, 16 k-points, spin-polarised, 4 steps): 36 s on 4 vCPUs (Intel Xeon 6975P-C).", "PBEsol+U single point with band energies, 2 runs (20 atoms, 72 k-points, spin-polarised): 61 s (bands at 3 k-points) and 75 s (bands at 38 k-points) on 4 vCPUs (Intel Xeon 6975P-C).", "PBEsol+U DFPT permittivity and Born charges with their ground state (20 atoms, 24 k-points, further k-points of its own for the field's response, spin-polarised): 53 s on 16 vCPUs (AMD EPYC).", "phono3py and FourPhonon, phonon Boltzmann transport with three-phonon scattering and randomly sampled four-phonon processes, after a fit of force constants to given forces (10 atoms, 882 three-phonon q-points): 3.6 min on 16 vCPUs (AMD EPYC).", "Together these used 20 vCPU-hours."]}}